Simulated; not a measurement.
{"formula": "GeS2", "space_group": "P2_1/c", "property": "point defect", "of": {"defect": "P on S's site", "site": ["S", "4e", 0.0731, 0.1691, 0.5998]}, "method": {"name": "HSE06 supercell at one k-point, with the atoms held where r²SCAN+rVV10 left them after a search in PBEsol, and corrected for its size", "program": "VASP 6.6.1, with our DFT code for the band gap and the permittivities, and pydefect 0.10.1 for the correction", "known_error": "Only two deep acceptors' levels were checked, which were 0.06 and 0.13 eV deeper than measured."}, "notes": ["Only the nearest neighbours are listed, so longer bonds may be left out.", "The remaining notes are on the crystal's structure and ground state.", "A real form can lie above another if it is made at high pressure or temperature. DFT can also misrank two forms, as r²SCAN puts rutile above anatase, and hcp Co above bcc.", "The gap in r²SCAN+rVV10 is typically 20 to 30% too narrow, by our tests."], "caution": "Some of these results are doubtful; see the notes after them.", "values": {"host_band_gap_eV": 3.47, "stable_charges": [1, 0, -1], "transition_levels": [{"charges": "+1/0", "above_valence_band_eV": 1.52, "below_conduction_band_eV": 1.95}, {"charges": "0/-1", "above_valence_band_eV": 1.99, "below_conduction_band_eV": 1.48}]}, "structure": {"cell": {"a": 6.719, "b": 16.122, "c": 11.445, "beta": 90.79}, "sites": [["Ge", "4e", 0.1576, 0.1527, 0.279], ["Ge", "4e", 0.1734, 0.6925, 0.7761], ["Ge", "4e", 0.329, 0.1516, 0.7208], ["Ge", "4e", 0.3399, 0.5026, 0.7045], ["S", "4e", 0.0731, 0.1691, 0.5998], ["S", "4e", 0.1686, 0.6772, 0.2133], ["S", "4e", 0.1763, 0.6091, 0.622], ["S", "4e", 0.2213, 0.0364, 0.3779], ["S", "4e", 0.2727, 0.1129, 0.1053], ["S", "4e", 0.3293, 0.2442, 0.8633], ["S", "4e", 0.3332, 0.0257, 0.8006], ["S", "4e", 0.4202, 0.6677, 0.9019]], "relaxed_in": "r²SCAN+rVV10", "starting_structure": "a measured one from the Crystallography Open Database"}, "ground_state": {"method": "r²SCAN+rVV10", "program": "our DFT code", "energy_above_hull_meV_per_atom": 8, "magnetic_order": "none"}, "notes_on_the_results": {"notes": ["Charges from +3 to −1 were calculated, in a supercell of 96 atoms whose images lie 13.2 Å apart. There, at one mean-value k-point, away from Γ, VASP relaxed 16 defect structures with PBEsol, and then, with r²SCAN+rVV10, the best at each charge that the defect held. A relaxation stops, often at its first step in the second functional, once it is predicted to gain under 4 meV more in the first or 8 meV in the second, and that gain is counted. One that runs out of steps may have up to 50 meV left. The size correction (after Kumagai and Oba) uses a static permittivity of 4.2 to 8.0 by axis. Of three sites it is on the one that is lowest at a charge of −1, by 0.05 and 0.23 eV in PBEsol. Its other charges were started only there, and on another site its levels may differ. Of the eight sites that S has, only three were calculated.", "VASP then ran HSE06 on four of the defect's structures and on the perfect cell, with the atoms held. Those are the states that were stable in r²SCAN or might become so, and the hybrid hasn't tested any other charge. The valence-band top is the perfect cell's highest level, moved by r²SCAN's step from its k-point to the true top, and the gap of 3.5 eV is HSE06's by our DFT code.", "As the Fermi level rises through the gap, the defect's charge goes from +1 to 0, then −1. (+1/0) lies 1.52 eV above the valence-band top and 1.95 eV below the conduction-band bottom. (0/−1) lies 1.99 eV above the valence-band top and 1.48 eV below the conduction-band bottom.", "Counting from the valence-band top, the study from r²SCAN+rVV10's energies, in the same gap, has (+1/0) at 1.32 eV; (0/−1) at 1.94 eV.", "At a charge of −1, it has 2 Ge at 2.23 Å, where S had 2 Ge at 2.22 Å. At a charge of 0, with one unpaired electron and 76% of the atoms' spin on one P, it has 2 Ge at 2.30 Å, where S had 2 Ge at 2.22 Å, and lies 0.3 Å off the site. At a charge of +1, it has 1 S at 2.12 Å and 2 Ge at 2.32 to 2.36 Å, where S had 2 Ge at 2.22 Å, and lies 0.8 Å off the site, and one S atom has moved 1.0 Å towards the defect's site.", "HSE06 often makes so wide a gap too narrow, by a few tenths of an eV or, in the widest, by over 2 eV, so levels may lie further from one edge or both than is given, and one just inside the true gap may be missed.", "The remaining notes are on the crystal's structure and ground state.", "The crystal lies 8 meV per atom above another structure of this formula, a measured one (COD 1528803) in space group I-42d, whose strongest bonds, judged by their lengths, form a three-dimensional network."]}, "run_times": {"this_property": ["Our DFT code, r²SCAN single point, 2 runs (48 atoms): 10 s (8 k-points) and 20 s (36 k-points) on 16 vCPUs (AMD EPYC).", "Our DFT code, r²SCAN single point with band energies, 3 runs (48 atoms): from 15 s (8 k-points, bands at 15 k-points) to 27 s (8 k-points, bands at 37 k-points) on 16 vCPUs (AMD EPYC), summing to 63 s.", "Our DFT code, HSE06 single point with band energies (48 atoms, 4 k-points, bands at 2 k-points): 3.3 min on 32 vCPUs (AMD EPYC).", "Our DFT code, r²SCAN DFPT Γ-point phonons, permittivity and Born charges with their ground state (48 atoms, 16 k-points, 16-point k-mesh for the density and further k-points of its own for the field's response): 8.4 min on 16 vCPUs (AMD EPYC).", "pydefect, finite-size charge corrections, 20 runs: 2 to 4 s each on 4 vCPUs (Intel Xeon), summing to 47 s.", "Its runs, timed or not, include those on the perfect crystal, and the semilocal search for the defect's structures."]}}